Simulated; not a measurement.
{"subject": "Segregation of O as an interstitial to the metastable form of the coincidence interface of Al-terminated θ-CuAl2(001) with Ta-terminated WC-type TaN(0001)", "series": ["Guests as interstitials at the metastable form of the coincidence interface of Al-terminated θ-CuAl2(001) with Ta-terminated WC-type TaN(0001), in which the guest changes", "O as an interstitial at the interfaces of CuAl2 (θ phase), in which the other material or the faces that meet changes"], "method": "Plane-wave PAW r²SCAN, at a cutoff of 540 eV, with no spin–orbit coupling, zero-point energy or entropy. The periodic cell has 198 sites and one guest for every 1.08 nm² of the interface, 8.5 Å from its images. Its size is fixed, and its second interface, whose atoms are held, is 13.0 Å away across the CuAl2. The learned potential PET-MAD proposed forms at the interface from 66 starts. r²SCAN relaxed 6 of those forms, mostly the likeliest to be lowest. The perfect crystal, in a cell of 96 sites, was searched likewise. Throughout, the perfect crystal included, the guest is an added atom. It may prefer another sort of site, which isn't compared here. A guest beside a vacancy wasn't tried, and a large one may lie lower there. Nor was it tried on the sites of the TaN or inside that, where it may lie lower. Relaxations ran to 0.015 eV/Å, looser than the program's default, on 4 k-points with a Gaussian smearing of 0.25 eV. Each energy is a single point on 22 k-points, at a smearing of 0.15 eV, with a search for lower electronic states, extrapolated to no smearing. In those the program solves a few k-points and interpolates to the rest, which isn't its default, and the search's trials take a coarser mesh. The other cells' meshes are about as dense. The other methods are such single points on r²SCAN's lowest structures, scaled to their own volume of CuAl2: PBEsol (510 eV, lengths × 1.0011) and RPBE (510 eV, lengths × 1.0199). Neighbours are an element's atoms up to 1.25 times as far as its nearest. A Bader charge is left out where the program warned that the basins are ill-defined. A segregation energy is a form's energy less that of the guest's lowest form in the perfect crystal, so a negative one means that the interface binds it. Whether the guest would dissolve or precipitate isn't tested.", "known_errors": "In our tests on 6 cases at interfaces, twice the area moved the lowest segregation energy by 0.04 eV on average (8% of the mean size, and at most 0.11 eV), and the change in the work of separation by 0.07 eV on average (8% of the mean size, and at most 0.18 eV). Harder searches on other potentials found a form over 0.05 eV lower, in the bulk or at the interface, in none of 20 random cases, and on the faces in 4 of 20. None of those tests had a compound wire or SiO2. An added guest in a conducting compound has many forms. ", "lab_check": "Too few measurements could be compared to pass or fail our segregation energies at interfaces. Against the only one, a loosely measured enthalpy at Al's interface with Al₂O₃, r²SCAN bound the guest too weakly, by 57% of the measured size.", "clean_interface": {"method": "r²SCAN", "surface_cells_of_wire_and_partner": [3, 15], "angle_between_their_shortest_lattice_vectors_deg": 15.0, "wire_strain_percent": 0, "partner_principal_strains_percent": [0.1, -3.7], "wire_thickness_A": 13.0, "partner_thickness_A": 11.0, "wire_atoms_in_a_full_layer": 18, "wire_atoms_added_at_the_interface": 3, "wires_outer_layers": [{"atoms": 15, "spacing_from_the_partners_first_layer_A": 2.29}], "pairs_across_the_interface": {"Al-N": {"shortest_A": 3.72}, "Al-Ta": {"shortest_A": 2.7, "within_3.49_A": {"pairs_per_nm2": 38.9, "mean_A": 2.84}}, "Cu-N": {"shortest_A": 3.61}, "Cu-Ta": {"shortest_A": 2.63, "within_3.62_A": {"pairs_per_nm2": 2.8, "mean_A": 2.74}}}, "work_of_separation_J_m2": 3.94, "parted_face": "The faces keep the interface's own arrangement or number of atoms, so they aren't both perfect.", "work_of_adhesion_against_a_perfect_face_J_m2": 3.65, "work_of_parting_one_layer_within_the_wire_J_m2": 2.19, "found_by": "learned potentials' searches over translations and the number of the wire's formula units, with the lowest forms relaxed in r²SCAN. The orientation and termination were chosen, and the interface was kept sharp."}, "doubts": ["Some of these results are doubtful; see the notes after them."], "in_the_perfect_crystal": [{"form": "interstitial", "r²SCAN": {"nearest_site_of_the_clean_cell_A": 1.81, "guest_to_neighbours_A": {"Al": [1.92, 1.92, 1.92, 1.92]}, "guest_Voronoi_volume_A3": 10.5, "largest_move_of_the_host_A": 0.2}}], "at_the_interface": [{"form": "interstitial, 3.0 Å from the plane", "such_places_per_nm2": 0.93, "r²SCAN": {"nearest_site_of_the_clean_cell_A": 1.4, "guest_to_neighbours_A": {"Al": [1.8, 1.82, 1.82]}, "guest_Voronoi_volume_A3": 12.9, "largest_move_of_the_host_A": 1.77, "segregation_energy_eV": -0.58}}, {"form": "interstitial, 1.4 Å from the plane", "such_places_per_nm2": 0.93, "r²SCAN": {"nearest_site_of_the_clean_cell_A": 1.46, "guest_to_neighbours_A": {"Al": [1.81, 1.83, 1.85], "Ta": [2.45]}, "guest_Voronoi_volume_A3": 12.0, "largest_move_of_the_host_A": 1.72, "segregation_energy_eV": -0.08}}, {"form": "interstitial, 1.3 Å from the plane", "such_places_per_nm2": 0.93, "r²SCAN": {"nearest_site_of_the_clean_cell_A": 1.57, "guest_to_neighbours_A": {"Al": [1.81, 1.83, 1.84], "Ta": [2.4]}, "guest_Voronoi_volume_A3": 11.9, "largest_move_of_the_host_A": 0.25, "segregation_energy_eV": -0.04}}, {"form": "interstitial, 3.0 Å from the plane", "such_places_per_nm2": 0.93, "r²SCAN": {"nearest_site_of_the_clean_cell_A": 1.42, "guest_to_neighbours_A": {"Al": [1.81, 1.82, 1.83]}, "guest_Voronoi_volume_A3": 12.3, "largest_move_of_the_host_A": 1.69, "guest_Bader_charge_e": -1.82, "segregation_energy_eV": 0.0}}, {"form": "interstitial, 1.2 Å from the plane", "such_places_per_nm2": 0.93, "r²SCAN": {"nearest_site_of_the_clean_cell_A": 1.63, "guest_to_neighbours_A": {"Al": [1.81, 1.83, 1.84], "Ta": [2.33]}, "guest_Voronoi_volume_A3": 11.6, "largest_move_of_the_host_A": 0.19, "segregation_energy_eV": 0.05}}, {"form": "interstitial, 1.2 Å from the plane", "such_places_per_nm2": 0.93, "r²SCAN": {"nearest_site_of_the_clean_cell_A": 1.58, "guest_to_neighbours_A": {"Al": [1.8, 1.82, 1.82], "Ta": [2.26]}, "guest_Voronoi_volume_A3": 11.3, "largest_move_of_the_host_A": 0.23, "segregation_energy_eV": 0.12}}], "lowest_form": {"segregation_energy_eV": {"r²SCAN": -0.58, "PBEsol": -0.43, "RPBE": -0.6}, "agreement": "The methods agree on the sign. In r²SCAN, PBEsol and RPBE the interface binds the guest. They span 0.17 eV, or 28% of the largest."}, "cohesion": {"method": "The cell is parted between its two materials by 13 Å of vacuum, with a dipole correction, and relaxed. The change in the work of separation is the guest's energy on the faces less that in its lowest form at the interface (Rice and Wang's measure), so a positive one strengthens it and a negative one embrittles it. This is ideal brittle parting, with no plasticity, and it matters only as far as the guest gathers there. r²SCAN relaxed 13 of the potential's forms on the faces. The two materials stay joined at the cell's second interface.", "lab_check": "This sort missed its lab check, of the sign of a guest's effect on adhesion. With the guest in the lowest form that counted on either face, r²SCAN (in some cases r²SCAN+rVV10) had the right sign in 12 of 13 cases where it lowers a measured adhesion, and in 6 of 11 where it raises one (3 of 11 before we found values on oxides' faces unsound, and stopped counting them). With the guest kept on the wire's face those were 9 of 13 and 9 of 11. Most of the measurements are loose, and a bare face can be far more reactive than a real one.", "doubts": ["Some of these results are doubtful; see the notes after them."], "with_the_guest_on_the_face_of_the_wire": {"form": "added, 0.8 Å beneath the outermost plane of the face of CuAl2, though open to the vacuum", "r²SCAN": {"guest_to_neighbours_A": {"Al": [1.82, 1.85, 1.9]}, "largest_move_of_the_host_A": 1.2, "guest_Bader_charge_e": -1.81, "change_in_work_function_eV": 0.09, "segregation_energy_eV": -0.82}, "change_in_work_of_separation_eV_per_guest": {"r²SCAN": -0.24, "PBEsol": -0.43, "RPBE": -0.22}, "at_this_coverage": {"r²SCAN": {"J_m2": -0.04, "percent_of_the_clean_work": -0.9}}, "agreement": "The methods agree on the sign. In r²SCAN, PBEsol and RPBE it lowers the work of this parting, which isn't the easiest. They span 0.21 eV, or 49% of the largest."}, "with_the_guest_on_the_face_of_the_other_material": {"form": "added, 1.2 Å beyond the outermost plane of the face of TaN", "r²SCAN": {"guest_to_neighbours_A": {"Ta": [2.04, 2.06, 2.06], "N": [2.67]}, "largest_move_of_the_host_A": 0.03, "guest_Bader_charge_e": -1.24, "change_in_work_function_eV": -0.04, "segregation_energy_eV": -1.6}, "change_in_work_of_separation_eV_per_guest": {"r²SCAN": -1.02, "PBEsol": -1.27, "RPBE": -1.14}, "at_this_coverage": {"r²SCAN": {"J_m2": -0.15, "percent_of_the_clean_work": -3.8}}, "agreement": "The methods agree on the sign. In r²SCAN, PBEsol and RPBE it lowers the work of separation of the interface. They span 0.25 eV, or 20% of the largest."}, "notes_on_the_results": {"doubts": ["A form that counts on the faces moves three or more of the host's atoms by over 0.6 Å in this narrow cell, so its energy may depend on the coverage. ", "In r²SCAN, on the faces, the cell without the guest is magnetic, which may be an artefact.", "The clean CuAl2 parts more easily within itself, so this isn't where the joint would break, and its own atoms may also gain by staying on the other face.", "So its faces are metastable, and the value of a guest that disturbs them is unsure by up to about 0.5 eV."]}}, "structure": {"about": "The lowest form at the interface, relaxed in r²SCAN, in Å, from the guest outwards. The interface is normal to z.", "cell": [[6.001, 6.001, 0.0], [-12.001, 6.001, 0.0], [-0.606, -0.121, 23.986]], "atoms": "O 0.00 0.00 0.00; Al -1.16 -1.17 -0.72; Al 0.95 1.06 -1.13; Al 0.06 -0.07 1.82; Al 2.46 -1.52 -1.11; Al -1.50 2.66 -1.08; Cu 3.26 0.62 -0.02; Cu 0.37 -2.51 -2.18; Al 2.09 1.90 1.80; Al -2.73 0.59 1.89; Cu 0.70 3.30 0.12; Al -0.98 2.70 1.79; Al -1.91 -2.14 1.80; Cu -2.71 0.63 -2.09; Al 2.88 -0.91 1.80; Al 0.81 -2.95 1.74; Al 1.22 -0.48 -3.40; Al -0.66 1.48 -3.44; Cu -0.77 -3.73 -0.32; Al -3.91 -0.67 -0.46; Al -1.71 -1.45 -3.31; Cu -3.49 1.98 0.04; Cu 3.29 0.60 -2.34; Cu 0.52 3.49 -2.23; Al 2.94 2.86 -1.05; Ta -1.13 1.11 4.09; Ta 1.67 0.32 4.08; Ta -0.32 -1.69 4.09; Al 1.38 -4.55 -1.10; Al 2.48 2.63 -3.63; Ta 0.86 3.11 4.11; Ta -3.13 -0.90 4.13; Al 4.84 1.07 1.83; Cu 0.22 -2.53 -4.64; Al -4.78 -1.23 1.93; Cu -2.71 0.55 -4.56; Ta 2.48 -2.49 4.06; Al 5.34 -0.49 -0.85; Al 2.33 -3.47 -3.49; Al -3.70 3.61 1.85; Al 3.81 -3.57 1.70; N 0.07 -0.08 5.56; Al 4.21 -3.48 -1.20; Al -5.23 1.36 -1.49; Al -3.65 2.62 -3.45; Al 4.27 -1.45 -3.48; Al -0.71 -0.46 -5.64; Cu 0.31 3.54 -4.60; Cu 3.35 0.57 -4.72; Al -1.71 4.43 -3.39; Al -3.68 4.50 -1.01; Al -4.74 -0.39 -3.50; Al -5.46 1.51 1.80; Ta 3.68 2.32 4.09; Ta -1.93 3.92 4.07; Al 1.22 1.48 -5.68; Ta -3.91 1.91 4.13; Ta 0.48 -4.48 4.08; Cu 5.58 -1.49 1.94; Ta 4.47 -0.48 4.13; N 2.07 1.92 5.56; N -0.74 2.72 5.56; N -2.72 0.72 5.57; N -1.92 -2.07 5.57; Al 2.27 -1.51 -5.66; N 0.87 -2.87 5.55; N 2.86 -0.88 5.56; Cu 3.30 -5.43 0.10; Al 5.38 1.48 -3.42; Cu -5.69 3.28 0.06; Al -1.88 2.72 -5.78; Cu 3.31 -5.53 -2.35; Al -6.79 -0.67 -0.88; Al -3.47 -1.67 -5.76; Cu 6.28 -2.38 -2.33; Ta -1.12 1.12 7.01; Ta -5.94 -0.07 4.09; Ta 1.68 0.32 7.00; Ta -0.32 -1.68 7.01; Cu 0.40 -2.21 -7.03; Ta 3.27 -5.27 4.08; N -4.74 -1.28 5.57; Ta 5.28 -3.28 4.09; N -3.53 3.53 5.56; N 4.87 1.13 5.57; Cu -2.80 0.36 -6.95; Al 1.25 -4.49 -5.98; N 3.67 -3.67 5.55; Al -4.71 1.51 -5.77; Cu 2.93 0.32 -7.07; Ta 0.88 3.12 7.00; Ta -3.12 -0.88 7.01; Al 7.53 0.26 1.75; Al -7.50 -0.54 1.83; Al 4.10 -3.34 -5.72; Al -0.47 1.21 -7.68; Al -6.72 1.50 -3.64; Ta 2.48 -2.48 7.00; Cu 0.46 3.60 -6.97; N -5.53 1.53 5.56; Al 5.23 -0.51 -6.04; Cu 3.24 -5.59 -4.75; Al 7.24 -0.41 -3.54; N 5.67 -1.67 5.56; Al 4.41 2.32 -6.54; Ta -1.92 3.92 6.99; Ta 3.68 2.32 7.00; Ta -3.92 1.92 7.00; Cu 6.32 -2.41 -4.75; Ta 0.48 -4.47 7.00; Ta 4.48 -0.48 7.01; Ta 7.28 -1.27 4.11; N 0.08 -0.08 8.46; Al -6.63 -0.45 -5.79; Al -3.90 4.64 -6.48; N -0.72 2.72 8.45; N -2.72 0.72 8.45; N 2.08 1.92 8.46; N -1.92 -2.08 8.46; Al -1.26 -1.19 -8.79; Al 1.49 -0.77 -8.80; N 0.88 -2.88 8.47; N 2.88 -0.88 8.47; Ta -5.92 -0.08 7.00; Al 1.93 2.00 -8.77; Ta 3.28 -5.27 6.99; Ta 5.28 -3.27 6.99; N -7.54 -0.47 5.55; N 7.67 0.34 5.56; Cu 3.56 -5.25 -7.08; Cu -2.39 0.91 -9.16; Al 2.11 -3.50 -8.60; Cu -0.24 -3.33 -8.98; Cu -0.17 3.13 -9.16; Al 4.23 -1.38 -8.60; Cu 5.99 -2.81 -7.09; N -4.72 -1.28 8.45; Al -4.09 -1.16 -8.81; Al -2.66 3.40 -8.80; N -3.52 3.53 8.44; N 4.88 1.13 8.47; Cu 4.07 0.98 -8.98; N 3.67 -3.67 8.45; Al -4.72 1.54 -8.70; Ta -1.11 1.12 9.92; Ta -0.31 -1.68 9.92; Ta 1.68 0.32 9.92; Ta 7.28 -1.27 7.00; N -5.52 1.52 8.44; N 5.67 -1.67 8.45; Ta -3.11 -0.88 9.90; Ta 0.88 3.12 9.90; Ta 2.48 -2.48 9.93; Al 6.39 0.35 -8.59; Al 4.64 -3.92 -8.84; Ta -1.91 3.92 9.89; Ta -3.91 1.92 9.89; Ta 3.69 2.32 9.91; Ta 0.48 -4.48 9.92; Ta 4.48 -0.48 9.93; Al -6.80 -0.55 -8.70; Ta -0.48 1.22 -11.09; Ta 0.30 -1.59 -11.18; N -7.52 -0.47 8.44; N 0.09 -0.08 11.36; N 7.68 0.33 8.45; Ta 2.33 0.43 -11.17; Ta -2.51 -0.77 -11.21; Ta -5.92 -0.08 9.89; Cu 6.87 -1.98 -9.06; N -1.91 -2.07 11.34; Ta 3.28 -5.28 9.89; Ta 5.28 -3.28 9.90; N 2.08 1.92 11.34; N -2.71 0.73 11.36; N -0.72 2.72 11.36; Ta 3.12 -2.38 -11.08; Ta 1.50 3.25 -11.21; N 0.90 -2.89 11.38; N 2.89 -0.89 11.38; Ta -3.33 2.07 -11.22; Ta 1.13 -4.38 -11.13; Ta -1.33 4.06 -11.23; Ta 4.28 2.46 -11.16; Ta 5.12 -0.39 -11.13; N -4.73 -1.26 11.33; N -3.52 3.53 11.29; Ta 7.28 -1.28 9.88; Ta -5.31 0.04 -11.15; N 4.88 1.13 11.39; N 3.68 -3.67 11.35; Cu 8.73 -0.13 -9.06; N -5.52 1.52 11.32; N 5.69 -1.69 11.34; Ta 3.93 -5.18 -11.21; Ta 5.91 -3.19 -11.20; N -7.51 -0.47 11.32; N 7.69 0.32 11.33; Ta 7.92 -1.18 -11.24"}, "notes_on_the_results": {"doubts": ["The clean interface is only metastable. ", "A form that counts at the interface moves three or more of the host's atoms by over 0.6 Å in this narrow cell, so its energy may depend on the coverage. "]}, "run_times": ["relaxations with the learned potential PET-MAD, which propose the guest's sites, 4 runs (96 to 198 atoms): 210 to 495 s each on 16 vCPUs (AMD EPYC, Intel Xeon).", "r²SCAN relaxation, 2 runs (96 to 97 atoms): 90 to 100 s each on 8 vCPUs (AMD EPYC).", "r²SCAN single point, with a search for lower electronic states, in the DFT code, 2 runs (96 to 97 atoms): 303 to 489 s each on 8 vCPUs (AMD EPYC).", "PBEsol stresses of the perfect crystal, for its lattice, in the DFT code (6 atoms): 51 s on 16 vCPUs (AMD EPYC).", "PBEsol single point, with a search for lower electronic states, in the DFT code, 2 runs (96 to 97 atoms): 140 to 204 s each on 8 vCPUs (AMD EPYC).", "RPBE stresses of the perfect crystal, for its lattice, in the DFT code (6 atoms): 49 s on 16 vCPUs (AMD EPYC).", "RPBE single point, with a search for lower electronic states, in the DFT code, 2 runs (96 to 97 atoms): 136 to 281 s each on 8 vCPUs (AMD EPYC).", "r²SCAN relaxation, 4 runs (198 atoms): 362 to 1,563 s each on 16 vCPUs (AMD EPYC, Intel Xeon).", "r²SCAN relaxation, 28 runs (198 to 199 atoms): 15 to 34 s each on one H200.", "r²SCAN single point, with a search for lower electronic states, in the DFT code, 10 runs (198 to 199 atoms): 59 to 445 s each on one H200.", "r²SCAN single point, with a search for lower electronic states, in the DFT code, in which at least one calculation stopped for want of memory, 6 runs (199 atoms): 906 to 1,432 s each on 16 vCPUs (AMD EPYC, Intel Xeon).", "PBEsol single point, with a search for lower electronic states, in the DFT code, 5 runs (198 to 199 atoms): 32 to 80 s each on one H200.", "RPBE single point, with a search for lower electronic states, in the DFT code, 5 runs (198 to 199 atoms): 31 to 194 s each on one H200.", "r²SCAN relaxation, 2 runs (198 to 199 atoms): 24 to 31 s each on one H100.", "r²SCAN single point, with a search for lower electronic states, in the DFT code, in which at least one calculation stopped for want of memory: 147 s on 32 vCPUs (AMD EPYC).", "r²SCAN single point, with a search for lower electronic states, in the DFT code (199 atoms): 455 s on one H100.", "PBEsol single point, with a search for lower electronic states, in the DFT code (199 atoms): 82 s on one H100.", "RPBE single point, with a search for lower electronic states, in the DFT code (199 atoms): 226 s on one H100."]}